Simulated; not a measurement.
{"formula": "Y3Fe5O12", "space_group": "Ia-3d", "property": "band gap", "method": {"name": "HSE06, without phonons or spin–orbit coupling", "program": "dft", "known_error": "In our tests on 44 magnetic insulators of 3d metals, HSE06 missed the measured gap, mostly an edge of absorption, by 0.7 eV on average, and was usually too wide."}, "notes": ["The least direct gap is taken within one spin.", "Excitations within a partly filled d shell can absorb light far below this gap.", "The remaining notes are on the crystal's structure and ground state.", "r²SCAN+U can choose the wrong magnetic order, or give one to a crystal that really has none."], "values": {"band_gap_eV": 3.24, "gap_type": "between opposite spins", "valence_top_at": "Γ", "conduction_bottom_at": "Γ", "least_direct_gap_eV": 3.35, "least_direct_gap_at": "Γ", "sizes_of_the_largest_moments_within_atomic_spheres_μB": {"Fe": 4.03}}, "measured": ["Measured: band gap 2.8 eV.", "Measured: band gap 3.0 eV.", "Measured: ordered moment 3.75 μB (garnet, for Fe, octahedral (a) site, polarized neutron diffraction)."], "structure": {"cell": {"a": 12.394}, "sites": [["Y", "24c", 0.125, 0, 0.25], ["Fe", "16a", 0, 0, 0], ["Fe", "24d", 0.375, 0, 0.25], ["O", "96h", 0.0268, 0.0568, 0.6507]], "relaxed_in": "r²SCAN+U (U = 2.5 eV on Fe)", "starting_structure": "a measured one from the Crystallography Open Database"}, "ground_state": {"method": "r²SCAN+U", "program": "dft", "energy_above_hull_meV_per_atom": 0, "band_gap_eV": 2.24, "magnetic_order": "ferrimagnetic"}, "notes_on_the_results": {"notes": ["The valence top is in the majority spin, and the conduction bottom in the other.", "The remaining notes are on the crystal's structure and ground state.", "The crystal's relaxation began in space group R-3 with 80 atoms in the primitive cell, and ended within 0.03 Å of the higher symmetry of space group Ia-3d."]}, "run_times": {"this_property": ["HSE06 single point (80 atoms, 2×2×2 k-mesh, spin-polarised): 1.9 min on 32 vCPUs (Intel Xeon)."]}}